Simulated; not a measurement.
{"formula": "LiO2", "space_group": "Immm", "property": "plasma frequency and Fermi velocity", "method": {"name": "r²SCAN", "program": "The DFT code and BoltzTraP2 26.3.1", "known_error": "In our tests on 28 metals, its plasma frequencies missed the measured ones by 13% in the median and were mostly too high, most of all in the magnets Fe and FeSn, at 1.7 and 2.6 times the measured."}, "notes": ["BoltzTraP2 interpolated the bands from 593 irreducible k-points. The sums over the Fermi surface are at 300 K, without spin–orbit coupling. The plasma frequency is Drude's, unscreened. All electrons are taken to have one mean free path λ, which isn't calculated. Correlations that make electrons heavier are left out."], "caution": "The crystal's structure or ground state is in some doubt; see the notes after the results.", "structure": {"cell": {"a": 3.803, "b": 4.904, "c": 5.811}, "sites": [["Li", "4i", 0, 0, 0.2339], ["O", "8n", 0.3253, 0.2318, 0]], "relaxed_in": "r²SCAN", "starting_structure": "a calculated one from the Alexandria database"}, "values": {"plasma_frequency_eV": 3.38, "rms_fermi_velocity_1e5_m_per_s": 3.47, "resistivity_times_mean_free_path_1e-16_ohm_m2": 16.0, "lowest_plasma_frequency_eV": 2.16, "highest_plasma_frequency_eV": 4.73, "resistivity_times_mean_free_path_along_best_axis_1e-16_ohm_m2": 10.1, "resistivity_times_mean_free_path_along_worst_axis_1e-16_ohm_m2": 27.7}, "ground_state": {"method": "r²SCAN", "program": "dft", "energy_above_hull_meV_per_atom": 121, "magnetic_order": "none"}, "notes_on_the_results": {"notes": ["The plasma frequency is 4.73 eV along b, 2.69 along a and 2.16 along c, with a root mean square of 3.38. On their own k-mesh, these sums have 0.33 states per eV and atom at the Fermi level.", "The resistivity times λ is 10.1 × 10⁻¹⁶ Ω m² along b, 19.3 along a and 27.7 along c, with a harmonic mean of 16.0.", "The remaining notes are on the crystal's structure and ground state.", "Another structure of this formula, one from the Materials Project in space group Pnnm, lies 80 meV per atom below the crystal."]}, "run_times": {"this_property": ["r²SCAN single point with band energies, 3 runs (6 atoms, 768 k-points): from 10 s (bands at 206 k-points) to 12 s (bands at 320 k-points) on 4 vCPUs (AMD EPYC), summing to 32 s.", "BoltzTraP2, band interpolation and Boltzmann transport, 2 runs (6 atoms, 2 bands): 4 s (206 irreducible k-points) and 5 s (593 irreducible k-points) on 4 vCPUs (AMD EPYC).", "Together these used 2.7 vCPU-minutes."]}}